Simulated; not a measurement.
{"step": "Zr(cyclo[CCHCHCHCH])* → Zr* + cyclo[CCHCHCHCH]*", "face": "D0₂₃-ZrAl₃(110)", "about": "Part of a network of reactions for the thermal atomic layer deposition of ZrAl3 on itself. The slab was cut from the crystal at rev-vdW-DF2's lattice (a = 4.007, c = 17.296 Å), and is 8.6 Å thick, with its lowest 57% of atoms held and Al outermost. In rev-vdW-DF2 it had the lowest surface energy of 26 endings of 5 low-index faces that aren't polar, each in its smallest cell, at chemical potentials midway between those of the film's equilibria with its two neighbouring solids. In rev-vdW-DF2's tests of this slab with Cl, CO and an adatom, a finer k-mesh than the energies' moved an energy of adsorption by up to 0.03 eV (1.9%), a wider cell (where the site was the same) by 0.01 eV (0.7%), and more held layers by 0.05 eV (3.6%), where the percentages are of those energies' mean size. The film is taken to be this form of the crystal, though it may grow in another, or be amorphous.", "method": "Plane-wave PAW DFT in our DFT code. rev-vdW-DF2 made the structures and vibrations, from starts that learned potentials proposed, and r²SCAN+rVV10, optB88-vdW and RPBE are single points on those structures. optB88-vdW is close kin to rev-vdW-DF2, so their agreement shows little, and RPBE has no dispersion, so it binds large fragments too weakly. A star marks what is adsorbed. Each fragment is alone in its cell on a clean face, where a film that grows is crowded and rough. Energies are electronic, with no zero-point energy unless they say so. The slab is Al66Zr18, with its lowest 48 atoms held, in a cell of 1.47 nm² by 25 Å, with a dipole correction. Its k-mesh is 2×2 shifted for structures and 3×3 shifted for energies, which are extrapolated from a Gaussian smearing of 0.2 eV. Each energy had a search for lower electronic states. rev-vdW-DF2's also tested for a magnet, and the other methods have spin only where it found one. Wavenumbers are with the slab held still, so by the reduced mass the stretch of a bond to one of its atoms is too low, by up to about half where that atom is much the lighter. Reactants and products are each at their lowest found, and apart, from runs that aren't among those timed here. Atoms count as bonded within 1.22 times the sum of their covalent radii plus 0.1 Å, and hollows of different stacking aren't told apart.", "search": "The learned potential PET-MAD began 32 scans, and refined the lowest. Another learned potential climbed from 32 copies of the lowest tops. DFT tried 3 of the lowest paths, and a lower one may exist. Moves between sites and conformers are taken to be faster than the step. One calculator jumped between all these structures, which is the likely cause of any warning on its trajectory's energy.", "known_errors": ["Against 15 barriers of small molecules on Ru, Rh, Ir and NiAl, derived from measurements (three are those of functionals that match molecular beams, one of them RPBE), the mean absolute error was 0.41 eV (46% of the mean size) in rev-vdW-DF2, 0.50 (55%) in r²SCAN+rVV10, 0.35 (39%) in optB88-vdW and 0.16 (18%) in RPBE. On average rev-vdW-DF2 put the 7 from the gas 0.56 eV (77%) too low, the 5 splittings on the surface 0.29 eV (31%) too low and the 3 recombinations 0.28 eV (22%) too high. In rev-vdW-DF2, 29 differences between them of over 0.2 eV (0.87 on average) were 58% off, and 86% had the right sign. So rev-vdW-DF2 missed our pass mark (0.2 eV and 25%, with differences under 50% off and 85% right in sign). RPBE met it. Trends between faces are barely tested. No measured case had a halogen, a precursor or a large ligand, or was on Mo or a silicide.", "In all 26 whole reactions that were checked against tabulated enthalpies (of metal halides, carbonyls and RuO₄), all four methods put the way from the gaseous precursor to the film too far uphill, by a mean 1.6 to 1.9 eV a molecule (47% to 57% of the mean size). Their spread doesn't show this error, and how it's shared among the steps is unknown.", "A random 162 steps were searched again on PET-MAD alone, about three times as hard and from another seed. In rev-vdW-DF2 its top was over 0.1 eV lower (about 14% of a typical barrier) in 24, and that much higher in 11. Only 10 of the lower ones were converged saddles that lead to the products, and those were at most 0.5 eV lower.", "As a test of the program alone, VASP made r²SCAN+rVV10 single points on the same structures for 1099 steps of smaller fragments without spin. Its barriers differed from our DFT code's by a mean 0.004 eV (0.6% of their mean size), and by at most 0.03."], "outcome": "The top is a saddle that was converged on DFT's forces, with a negative curvature along its mode. DFT relaxations from its two sides gave the structures before and after it. Those could stop at 0.05 eV/Å, so either may be a shelf and no true minimum.", "top_above_the_reactants_eV": {"rev-vdW-DF2": 2.29, "r²SCAN+rVV10": 2.48, "optB88-vdW": 2.25, "RPBE": 2.3, "range": "0.23 eV, 10% of their mean size (0.23 eV without RPBE)"}, "reaction_energy_eV": {"rev-vdW-DF2": 1.69, "r²SCAN+rVV10": 1.77, "optB88-vdW": 1.63, "RPBE": 1.57, "range": "0.20 eV, 12% of their mean size (0.14 eV without RPBE)", "signs": "agree"}, "rates": {"about": "By transition-state theory, at kT/h over the highest in free energy of the top and the two sides, with no tunnelling, diffusion or count of equivalent paths. Where two fragments meet, a constant is per site, and is to be multiplied by both coverages. The adsorbate's atoms vibrate harmonically on a rigid slab, with imaginary modes and those under 50 cm⁻¹ raised to that, which understates the entropy of what is loosely bound.", "°C": [200, 300, 400], "forward": {"rev-vdW-DF2_zero_point_change_to_the_top_eV": -0.05, "rev-vdW-DF2_prefactor_over_the_top_at_300_°C_per_s": "1.0e+13", "log10_rate_constant_per_s": {"rev-vdW-DF2": [-10.9, -6.7, -3.7], "r²SCAN+rVV10": [-12.9, -8.3, -5.1], "optB88-vdW": [-10.5, -6.3, -3.4], "RPBE": [-11.0, -6.7, -3.8], "range": [2.4, 2.0, 1.7], "range_without_RPBE": [2.4, 2.0, 1.7]}}, "backward": {"rev-vdW-DF2_zero_point_change_to_the_top_eV": -0.02, "rev-vdW-DF2_prefactor_over_the_top_at_300_°C_per_s": "2.0e+12", "log10_rate_constant_per_s": {"rev-vdW-DF2": [6.1, 7.2, 7.9], "r²SCAN+rVV10": [4.9, 6.2, 7.1], "optB88-vdW": [5.9, 7.0, 7.8], "RPBE": [4.7, 6.1, 7.0], "range": [1.4, 1.1, 0.9], "range_without_RPBE": [1.2, 1.0, 0.8]}}}, "in_rev-vdW-DF2": {"apart": {"Zr(cyclo[CCHCHCHCH])*": "Zr to 5 Al and 1 Zr; C to 1 Al", "Zr*": "Zr to 5 Al and 2 Zr", "cyclo[CCHCHCHCH]*": "C to 2 Al; C to 1 Al"}, "along_the_path": {"before": {"eV_against_the_top_on_the_structures_mesh": -1.58, "parting_Zr1–C5_Å": 2.54, "bonded": "Zr to 5 Al and 1 Zr; C to 2 Al"}, "top": {"eV_against_the_top_on_the_structures_mesh": 0.0, "parting_Zr1–C5_Å": 3.7, "bonded": "Zr to 4 Al and 1 Zr; C to 2 Al; C to 1 Al"}, "after": {"eV_against_the_top_on_the_structures_mesh": -0.57, "parting_Zr1–C5_Å": 5.3, "bonded": "Zr to 5 Al and 2 Zr; C to 2 Al; C to 1 Al"}}, "at_the_top": {"bonds_to_the_slab_Å": {"Zr1–Al(s)": [2.66, 2.76, 2.78, 3.31], "Zr1–Zr(s)": [3.06], "C2–Al(s)": [2.0, 2.39], "C3–Al(s)": [2.1]}, "own_bonds_Å": {"C2–C3": 1.47, "C3–C5": 1.44, "C5–C7": 1.41, "C2–C9": 1.42, "C7–C9": 1.41}, "bader_charge_e": -1.03, "bader_charges_e": {"Zr1": 0.47, "C2": -0.84, "C3": -0.46, "C5": -0.12, "C7": -0.08, "C9": -0.07}, "work_function_eV": {"clean": 4.21, "with_it": 4.0}, "d_band_centre_of_the_bonded_atoms_when_clean_eV": 1.24, "largest_move_of_a_slab_atom_Å": 0.33, "wavenumbers_cm-1": "45i 52 98 143 162 169 174 204 318 591 601 717 732 790 821 835 859 997 1008 1044 1101 1158 1258 1308 1381 1416 3071 3082 3091 3108", "structure_Å": "Zr1 0.00 0.00 1.11; C2 -2.19 -4.54 1.64; C3 -0.84 -4.25 2.12; H4 -0.03 -4.99 2.15; C5 -0.90 -3.08 2.95; H6 -0.06 -2.68 3.53; C7 -2.23 -2.65 2.99; H8 -2.61 -1.79 3.55; C9 -3.01 -3.51 2.19; H10 -4.07 -3.40 2.00; Zr(s) -1.16 -1.22 -1.45; Al(s) 0.73 0.82 -1.45; Al(s) 1.50 -1.89 0.01; Al(s) 3.12 0.28 0.06; Al(s) -1.92 1.44 -0.26; Al(s) -2.80 -5.80 0.20; Al(s) -0.60 -3.54 0.16"}}, "run_times": ["a search for a fragment's poses with the learned potential PET-MAD (94 atoms): 555 s on 16 vCPUs (Intel Xeon).", "a search for a step's saddles with the learned potential PET-MAD (94 atoms): 2,143 s on 16 vCPUs (Intel Xeon).", "rev-vdW-DF2 search for a saddle and its ends in our DFT code, with the learned potential PET-MAD choosing the steps, 2 runs (94 atoms): 596 to 888 s each on 16 vCPUs (AMD EPYC, Intel Xeon).", "rev-vdW-DF2 relaxation of a slab in our DFT code (84 atoms): 34 s on 16 vCPUs (Intel Xeon).", "rev-vdW-DF2 single point on a slab in our DFT code, with a search for lower electronic states, 3 runs (84 to 94 atoms): 63 to 401 s each on 16 vCPUs (AMD EPYC, Intel Xeon).", "r²SCAN+rVV10 single point on a slab in our DFT code, with a search for lower electronic states, 2 runs (84 to 94 atoms): 99 to 203 s each on 16 vCPUs (AMD EPYC, Intel Xeon).", "optB88-vdW single point on a slab in our DFT code, with a search for lower electronic states, 2 runs (84 to 94 atoms): 53 to 56 s each on 16 vCPUs (AMD EPYC).", "RPBE single point on a slab in our DFT code, with a search for lower electronic states, 2 runs (84 to 94 atoms): 31 to 32 s each on 16 vCPUs (AMD EPYC).", "searches for saddles and their ends with a learned potential, and not DFT (94 atoms): 28 s on one shared H100.", "rev-vdW-DF2 force constants of an adsorbate by finite differences in our DFT code, 2 runs (94 atoms): 629 to 952 s each on 16 vCPUs (Intel Xeon)."]}